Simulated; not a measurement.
{"formula": "CdZn3Se4", "space_group": "Amm2", "property": "electronic permittivity and Born charges", "method": {"name": "HSE06 perturbation theory, with the ions held, on the structure from r²SCAN+rVV10", "program": "dft", "known_error": "In our tests of HSE06 on 19 crystals without moments, the electronic permittivity was typically 2% from the measured one, and at worst 35% too low."}, "notes": ["The indices and the reflectance, at normal incidence, hold well below the gap and above the vibrations, and the polarisability is by Clausius and Mossotti's relation. A single permittivity is a mean over directions, and the single index and the reflectance follow from the mean electronic permittivity. The principal indices are listed lowest first, and the birefringence is their spread.", "Tensors have x along a and y in the plane of a and b, and a Born tensor is that of the atom at its site's listed position, with a row for each direction of the field. An element's sites are numbered in the structure's order.", "The structure's stability wasn't tested in HSE06.", "The remaining notes are on the crystal's structure and ground state.", "The gap in r²SCAN+rVV10 is typically 20 to 30% too narrow, by our tests."], "caution": "Some of these results are doubtful; see the notes after them.", "structure": {"cell": {"a": 4.057, "b": 8.147, "c": 11.548}, "sites": [["Cd", "2a", 0, 0, 0], ["Zn", "2a", 0, 0, 0.4969], ["Zn", "4e", 0.5, 0.2486, 0.2477], ["Se", "2b", 0.5, 0, 0.3722], ["Se", "2b", 0.5, 0, 0.8606], ["Se", "4d", 0, 0.2381, 0.6284]], "relaxed_in": "r²SCAN+rVV10", "starting_structure": "a calculated one from the Materials Project"}, "values": {"electronic_permittivity": 6.07, "refractive_index": 2.46, "principal_refractive_indices": [2.459, 2.467, 2.468], "birefringence": 0.008, "reflectance_below_the_gap": 0.179, "electronic_polarisability_Å3_per_formula_unit": 28.6, "electronic_permittivity_tensor": [[6.05, 0, 0], [0, 6.09, 0], [0, 0, 6.08]], "born_charges_e": [{"site": "Cd", "mean": 2.1, "tensor": [[2.01, 0, 0], [0, 2.11, 0], [0, 0, 2.19]]}, {"site": "Zn1", "mean": 2.11, "tensor": [[2.08, 0, 0], [0, 2.02, 0], [0, 0, 2.22]]}, {"site": "Zn2", "mean": 2.07, "tensor": [[2.1, 0, 0], [0, 2.13, -0.06], [0, -0.06, 1.98]]}, {"site": "Se1", "mean": -2.09, "tensor": [[-2.1, 0, 0], [0, -2.08, 0], [0, 0, -2.11]]}, {"site": "Se2", "mean": -2.08, "tensor": [[-1.94, 0, 0], [0, -2.24, 0], [0, 0, -2.07]]}, {"site": "Se3", "mean": -2.09, "tensor": [[-2.13, 0, 0], [0, -2.04, -0.13], [0, -0.12, -2.1]]}]}, "ground_state": {"method": "r²SCAN+rVV10", "program": "dft", "energy_above_hull_meV_per_atom": 19, "magnetic_order": "none"}, "notes_on_the_results": {"notes": ["Where the gap without exact exchange is narrow or closed, as it is here, HSE06's electronic permittivity can be far off.", "The remaining notes are on the crystal's structure and ground state.", "Another structure of this formula, one from the Materials Project in space group P-43m, lies 6 meV per atom below the crystal."]}, "run_times": {"this_property": ["HSE06 single point (8 atoms, 54 k-points): 23 s on 16 vCPUs (AMD EPYC).", "HSE06 DFPT permittivity and Born charges with their ground state (8 atoms, 54 k-points, 768-point k-mesh for the field's response in a reduced basis, 1,400-point k-mesh for the sum of the electric susceptibility, 12-point k-mesh for the exact exchange in that response): 11 min on 32 vCPUs (AMD EPYC).", "Together these used 6.0 vCPU-hours."]}}